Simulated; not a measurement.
{"property": "capture of carriers at a defect's level", "host": "zinc-blende GaAs", "formula": "GaAs", "space_group": "F-43m", "defect": "an interstitial Ir", "symbol": "Ir_i", "level": "(0/-1)", "series": ["Capture at the levels of Ir_i in zinc-blende GaAs", "Capture at the (0/-1) level of Ir_i in zinc-blende GaAs, alone and with a neighbouring defect", "Capture at the (0/-1) level of interstitials in zinc-blende GaAs", "Capture at the (0/-1) level of interstitial Ir, in several hosts"], "method": "Every value is calculated by DFT, and not measured, in our plane-wave PAW DFT code. Each is under its method's name: the screened hybrid HSE06; DD-r²SCAN, which is r²SCAN with a share of 1/ε∞ = 0.086 of unscreened exact exchange; the middle-range hybrid HISS; or plain r²SCAN, whose gap is too narrow. The cell has 216 sites, on r²SCAN's lattice, with one mean-value k-point and smooth cutoffs centred on 330 eV (HSE06 and HISS) and 570 eV (DD-r²SCAN and r²SCAN). The defect's runs and the band edges take large frozen cores for As. Each charge's start came from a search of many sites, shapes and spins in r²SCAN and HSE06. HSE06 relaxed those starts. To find two states that a downhill path joins, one charge's structure is then given the other charge and relaxed. Each method relaxed both states at those spins, and followed each along the line through the minima, with closed shells kept unpolarised. Lower electronic states were searched for at both minima's structures, and not at the other points. The points take a looser SCF tolerance than the default, which moved a test's energy by under 0.2 meV. Where the carrier leaves its orbital on the defect, the difference of the two curves is extended as a straight line. Levels have Kumagai and Oba's correction (Phys. Rev. B 89, 195205), and count from that method's own band edges. The ions beyond the cell are added, as a second vibration that a point charge displaces, to the relaxation energies, Huang–Rhys factors, light, barriers and cross-sections. Cross-sections follow Alkauskas, Yan and Van de Walle (Phys. Rev. B 90, 075202), on each method's anharmonic curves. All take HSE06's electron–phonon coupling with the bands within 26 meV of the edge, uncorrected for the cell's charge, and a point charge's Sommerfeld factor at HSE06's harmonic mean mass. That analysis is by our own code. There is no spin–orbit coupling, dispersion term, vibrational entropy or narrowing of the gap by vibrations.", "lab_check": {"result": "This kind missed most of the marks that were set before it was compared with measurements. Only its levels passed. The figures are HSE06's, mostly for Si, Ge and GaN, and no gate oxide or silicon nitride was checked.", "levels": "Passed in HSE06 and DD-r²SCAN, and missed in the other two. 55 of 57 were found, and missed by 0.13 eV on average (10% of the gap), and by up to 0.67. DD-r²SCAN's missed by 0.13, HISS's by 0.18 and r²SCAN's by 0.28. Differences within a host missed by 0.14 eV, which is 90% of their mean size, though those over 0.2 eV had the right sign in 93% of pairs. The only three in oxides (Ga₂O₃ and ZnO) were all about 0.4 eV too shallow (34 to 71% of their depth). HSE06's gaps of GaN and AlN are 8% too narrow, and the other hybrids' 5 to 16% too wide. Oxides' gaps may be further off.", "relaxation_energies": "Missed. 20 were too large by 0.17 eV on average (53% of the measured mean), as an offset and not a factor, and the other hybrids' were larger still. In GaN about 0.07 eV of that comes from how the measured ones are defined. Changes within a host were good to 28%, and those over 0.1 eV had the right sign in 96% of pairs. Ten phonon energies were 37% too low, largely as they leave out the ions beyond the cell.", "light": "Missed. All 16 energies were too low, by 0.45 eV on average (17%; DD-r²SCAN's missed by 12% and HISS's by 11%) and by up to 1.3 in ZnO, though changes over 0.2 eV within a host all had the right sign. Ten widths in GaN were within 11% on average, but their order was unreliable.", "cross_sections": "Missed badly. 30 of 44 got a value. The 16 that release under three times their relaxation energy were off by a median factor of 10, and by up to 10⁵. The other 14 were off by a median factor of about 6,000, and by up to 10¹⁰ or more, nearly all too low, as were all 7 at attractive centres.", "barriers": "Missed. The cross-sections' own had a value for only 11, which missed by 0.02 eV on average, or as much as their size. Of the 16 classical barriers on the curves, 8 were under 0.1 eV, and the rest were 0.12 to 2.3 eV. So a high barrier or a small cross-section here doesn't show that the real capture is slow."}, "known_error": "A random sample, of 69 levels of 25 defects, was repeated in HSE06 in a cell about twice as large, at one k-point. In gaps over 2 eV the levels moved by 0.3% of the gap on average, the relaxation energies by 1.5% of their mean and the barriers by 5% of theirs. In narrower gaps those were 1.3%, 7% and 27%, the last mostly in a few cases. Cross-sections typically moved under twofold, but at worst by over 10⁵ (in Ge). By the later, fuller set of those repeats, about one in nine distances between the minima, and one in seven Huang–Rhys factors, moved by 10% or more. Searching 26 crossings in all coordinates changed their barriers by about 20% of their mean, and lowered 5 by over 0.1 eV. In a small cell, VASP's HSE06 repeated 172 sums of the two relaxation energies to 0.3% of their mean in the wider gaps, and to 0.5% in the narrower. In one more it ended in another electronic state, and was 55% higher. A barrier that rests on an extended curve is rough. Searching 47 defects again, with three times the random moves, found a state that was over 0.1 eV lower at 5 of their 154 stable charges (3%), all in oxides.", "definitions": "Q is the mass-weighted distance along the straight line from the higher charge's minimum (x = 0) to the lower's (x = 1). A charge's relaxation energy is its energy at the other's structure above its own minimum. Its phonon energy is from the cell's curvature along Q about that minimum, and its Huang–Rhys factor counts the phonons in its relaxation. A barrier on the curves is the least classical energy at which the two states meet, with the carrier at its band's edge. Tunnelling or a crossing off the line can make a real activation energy far lower, and a repulsive centre's field adds to it. Marcus's is (released − λ)²/4λ, for the mean relaxation energy λ, where the two are within twofold. A capture is inverted if it releases more than the final charge's relaxation energy. Light's energies are vertical ones, between the level and that band's edge. They're given where they lie in the gap and both charges keep the carrier on the defect, and don't show that it glows. A width is at half height, for a Gaussian. It takes one vibration along the line for all those in the cell, and so is narrower than they would give wherever soft and stiff ones both take part. A cross-section is for direct capture by many phonons alone, into one final structure, and is the coefficient over √(3kT/m), with the density-of-states mass. It leaves out capture through excited or hydrogen-like states, other vibrations, Auger capture and light, so a real one can be far larger. The carrier is taken to be in its band, though many oxides trap holes by themselves. A host's atom between the sites, with an empty site beside it, has sometimes just swung aside by about 1 Å, with its bonds whole. A small v is a vacancy.", "notes_with_values_in_HSE06_unless_they_name_another_method": ["Some of these results are doubtful; see the notes after them."], "band_gap_eV": {"HSE06": 1.35, "DD-r²SCAN": 1.35, "HISS": 1.72, "r²SCAN": 0.96}, "level_above_valence_band_eV": {"HSE06": 1.05, "DD-r²SCAN": 1.06, "HISS": 1.31, "r²SCAN": 0.83}, "distance_between_the_minima_u½Å": {"HSE06": 5.19, "DD-r²SCAN": 5.64, "HISS": 5.68, "r²SCAN": 5.88}, "longest_move_of_an_atom_Å": {"HSE06": 0.29, "DD-r²SCAN": 0.31, "HISS": 0.32, "r²SCAN": 0.32}, "part_of_each_relaxation_energy_from_ions_beyond_the_cell_eV": 0.01, "states": [{"charge": 0, "net_spin_μB": 1, "structure_in_HSE06": "One Ir lies between the sites, with 3 As at 2.31 to 2.58 Å and 3 Ga at 2.41 to 2.72 Å.", "relaxation_energy_eV": {"HSE06": 0.2, "DD-r²SCAN": 0.19, "HISS": 0.21, "r²SCAN": 0.17}, "phonon_energy_meV": {"HSE06": 10, "DD-r²SCAN": 9, "HISS": 10, "r²SCAN": 9}, "Huang_Rhys_factor": {"HSE06": 19.0, "DD-r²SCAN": 19.0, "HISS": 21.0, "r²SCAN": 17.0}}, {"charge": -1, "net_spin_μB": 0, "structure_in_HSE06": "One Ir lies between the sites, with 3 Ga at 2.35 to 2.54 Å and 3 As at 2.42 to 2.65 Å.", "relaxation_energy_eV": {"HSE06": 0.28, "DD-r²SCAN": 0.29, "HISS": 0.31, "r²SCAN": 0.27}, "phonon_energy_meV": {"HSE06": 11, "DD-r²SCAN": 11, "HISS": 12, "r²SCAN": 11}, "Huang_Rhys_factor": {"HSE06": 24.0, "DD-r²SCAN": 25.0, "HISS": 25.0, "r²SCAN": 25.0}}], "electron_capture": {"reaction": "Ir_i(0) + e⁻ → Ir_i(-1)", "centre": "neutral", "energy_released_eV": {"HSE06": 0.3, "DD-r²SCAN": 0.29, "HISS": 0.41, "r²SCAN": 0.13}, "barrier_on_the_curves_eV": {"HSE06": 0.0, "DD-r²SCAN": 0.0, "HISS": 0.01, "r²SCAN": 0.03}, "Marcus's_barrier_eV": {"HSE06": 0.0, "DD-r²SCAN": 0.0, "HISS": 0.02, "r²SCAN": 0.01}, "emitted_light_eV": {"HISS": 0.1}, "absorbed_light_that_frees_the_carrier_eV": {"HSE06": 0.49, "DD-r²SCAN": 0.48, "HISS": 0.62, "r²SCAN": 0.3}, "no_cross_section": "No usable electron–phonon coupling was obtained."}, "hole_capture": {"reaction": "Ir_i(-1) + h⁺ → Ir_i(0)", "centre": "attractive", "energy_released_eV": {"HSE06": 1.05, "DD-r²SCAN": 1.06, "HISS": 1.31, "r²SCAN": 0.83}, "barrier_on_the_curves_eV": {"HSE06": "not found, as the level stops moving", "DD-r²SCAN": "not found, as the level stops moving", "HISS": "not found, as the level stops moving", "r²SCAN": "not found, as the level stops moving"}, "Marcus's_barrier_eV": {"HSE06": 0.7, "DD-r²SCAN": 0.68, "HISS": 1.07, "r²SCAN": 0.41}, "emitted_light_eV": {"HSE06": 0.86, "DD-r²SCAN": 0.86, "HISS": 1.1, "r²SCAN": 0.66}, "absorbed_light_that_frees_the_carrier_eV": {"HSE06": 1.33, "HISS": 1.62}, "no_cross_section": "The curves give none."}, "agreement_between_methods": {"the_level_lies": {"in the gap's upper half": "HSE06, DD-r²SCAN, HISS and r²SCAN"}, "the_electron's_capture_is": {"inverted": "HSE06 and HISS", "not inverted": "DD-r²SCAN and r²SCAN"}, "the_hole's_capture_is": {"inverted": "HSE06, DD-r²SCAN, HISS and r²SCAN"}, "range_of_λ_among_the_hybrids_as_percent_of_its_mean": 9}, "atoms_in_HSE06": {"orbital_that_takes_the_carrier": "By Löwdin's projections at x = 0.5 and one k-point, which can make like atoms differ, it has 30% on Ir1 (mostly d), 27% on As1 (mostly p), 6% on As3 (mostly p) and 6% on Ga1 (mostly p), and 5% on the half of the atoms that is furthest from the defect.", "bonds_and_near_distances_that_change_most_Å_from_0_to_-1": ["Ga2–As1 2.822 → 2.527", "As2–Ga1 2.568 → 2.781", "Ga3–Ir1 2.723 → 2.513", "As2–Ir1 2.581 → 2.421", "As1–Ir1 2.307 → 2.439", "Ga2–Ir1 2.417 → 2.536"], "columns": "atom | place at x = 0, in Å from the defect's middle | move to x = 1, in Å | moments at x = 0 and 1, in μB | Bader charges likewise", "nearest_atoms": ["Ir1 | 0.00 0.00 0.00 | 0.07 0.21 -0.18 | 0.34 0.00 | -0.70 -0.78", "As1 | 0.70 -2.08 0.71 | -0.04 0.13 0.09 | 0.34 0.00 | -0.47 -0.70", "Ga1 | 2.27 -0.25 -0.78 | 0.00 -0.13 0.03 | 0.02 0.00 | 0.81 0.80", "Ga2 | -0.78 -0.25 2.27 | 0.05 -0.08 -0.11 | 0.02 0.00 | 0.81 0.82", "As2 | 0.66 1.10 -2.24 | -0.04 0.10 -0.08 | 0.02 0.00 | -0.76 -0.68", "As3 | -2.24 1.10 0.66 | -0.03 -0.03 0.06 | 0.02 0.00 | -0.76 -0.76", "Ga3 | -0.71 2.54 -0.70 | -0.04 0.00 0.03 | 0.03 0.00 | 0.82 0.82"]}, "curves_in_HSE06": {"columns": "x | Q in u½Å | the cell's energy in eV above its own minimum, of Ir_i(0) | of Ir_i(-1). Brackets mark a point that the curve leaves out, as one charge's electrons are changing their state there or before it, and a dash one that wasn't obtained.", "points": ["-2.39 | -12.38 | 2.592 | –", "-1.78 | -9.24 | 1.400 | (2.191)", "-1.22 | -6.35 | 0.625 | 1.328", "-0.71 | -3.69 | 0.193 | 0.748", "0.00 | 0.00 | 0.000 | 0.263", "0.25 | 1.30 | 0.018 | 0.159", "0.50 | 2.59 | 0.066 | 0.078", "0.75 | 3.89 | 0.130 | 0.022", "1.00 | 5.19 | (0.181) | 0.000", "1.65 | 8.56 | (0.408) | 0.245", "1.98 | 10.25 | – | 0.643", "2.35 | 12.18 | – | 1.441", "2.71 | 14.04 | – | 2.643"]}, "host_crystal": {"primitive_cell_Å": ["2.8340 -2.8341 0.0000", "-2.8340 0.0000 -2.8340", "2.8340 2.8341 0.0000"], "supercell_matrix": [[3, 6, 3], [3, 0, 3], [3, 0, -3]], "nearest_image_Å": 17, "means_over_directions_in_r²SCAN": {"optical_permittivity": 11.67, "static_permittivity": 13.6, "mean_longitudinal_optical_phonon_meV": 36}, "masses_of_one_band_and_valley_in_HSE06": {"electron": {"density_of_states": 0.061, "harmonic_mean": 0.061}, "hole": {"density_of_states": 0.58, "harmonic_mean": 0.13}}}, "notes_on_the_results": {"notes_with_values_in_HSE06_unless_they_name_another_method": ["When the lowest Ir_i(-1) was given a hole, it relaxed to a state 0.25 eV above the lowest Ir_i(0).", "In HSE06, DD-r²SCAN, HISS and r²SCAN the level stops moving along the line before it reaches the valence band. An excited state, which an extended curve may follow, or other motions could still take it there, so this doesn't show that holes are captured slowly.", "In HSE06, DD-r²SCAN and HISS the carrier changes its orbital on the defect between the minima. The curves keep to one orbital, so barriers beyond that change are less sure.", "In this host bonds that should be equal can come out slightly unequal. "]}, "run_times": ["HSE06 relaxation and search for lower electronic states in our DFT code, 4 runs (217 atoms): 37 to 53 s each on one H100.", "HSE06 in our DFT code: both charges' relaxations, the points of both curves, and the searches for lower electronic states (217 atoms): 267 s on one H100.", "HSE06 relaxation of the perfect supercell, and band edges in the primitive cell, in our DFT code (216 atoms): 11 s on one H200.", "HSE06 electron–phonon couplings with the band edges in our DFT code (217 atoms): 235 s on one H100.", "DD-r²SCAN in our DFT code: both charges' relaxations, the points of both curves, and the searches for lower electronic states (217 atoms): 622 s on one H100.", "DD-r²SCAN relaxation of the perfect supercell, and band edges in the primitive cell, in our DFT code (216 atoms): 19 s on one H200.", "HISS in our DFT code: both charges' relaxations, the points of both curves, and the searches for lower electronic states (217 atoms): 344 s on one H100.", "HISS relaxation of the perfect supercell, and band edges in the primitive cell, in our DFT code (216 atoms): 22 s on one H200.", "r²SCAN in our DFT code: both charges' relaxations, the points of both curves, and the searches for lower electronic states (217 atoms): 2,753 s on 32 vCPUs (AMD EPYC).", "r²SCAN relaxation of the perfect supercell, and band edges in the primitive cell, in our DFT code (216 atoms): 72 s on 32 vCPUs (AMD EPYC)."]}